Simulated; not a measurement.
{"material": "amorphous As₈Se₈₇S₅", "nominal_atomic_percent": {"As": 8.0, "S": 5.0, "Se": 87.0}, "how_its_cells_were_made": "A learned potential (a NEP) cooled 6 melts of about 100 atoms (starting temperature 1200 K) at 0.7 K/ps, under 0.3 GPa, and another, PET-MAD, annealed them. VASP, in r²SCAN+rVV10 without spin, then relaxed each glass's atoms and volume at 0 K. The melts were cooled under a load, which was chosen to bring six trial glasses near their measured densities. So fast a quench leaves more disorder than a real glass has, and the composition may really crystallise or unmix.", "cell": "Number 3 of 6. One cell's values scatter about the glass's.", "atoms_in_the_cell": {"As": 8, "S": 5, "Se": 87}, "structure": {"method": "A learned potential's quench, last relaxed in r²SCAN+rVV10 by our DFT code.", "cubic_cell_side_angstrom": 14.515, "positions_angstrom": {"As": [[12.07, 4.19, 2.34], [11.49, 12.61, 4.03], [11.16, 1.41, 6.27], [4.75, 1.15, 11.19], [5.45, 7.03, 9.34], [3.2, 4.76, 11.33], [10.1, 0.5, 2.26], [3.69, 1.84, 0.12]], "S": [[7.82, 9.61, 13.3], [12.78, 9.87, 5.45], [10.2, 9.68, 3.39], [0.48, 2.94, 0.21], [2.06, 5.1, 7.38]], "Se": [[10.08, 11.17, 8.08], [0.06, 12.57, 11.53], [13.04, 3.88, 4.56], [13.48, 6.44, 9.83], [12.87, 2.94, 14.08], [13.43, 11.96, 5.38], [12.86, 1.56, 12.17], [4.85, 0.29, 2.98], [4.29, 9.09, 13.96], [2.2, 5.96, 0.15], [13.03, 5.9, 5.76], [0.57, 12.46, 2.31], [5.78, 12.26, 5.04], [6.33, 8.85, 6.42], [0.78, 3.28, 7.6], [10.64, 0.18, 9.64], [13.4, 8.44, 8.49], [4.38, 7.99, 7.42], [12.38, 14.49, 2.81], [1.58, 12.12, 13.27], [10.43, 0.01, 14.45], [11.66, 10.97, 2.29], [5.66, 3.02, 13.92], [6.39, 11.14, 7.0], [12.07, 11.72, 9.18], [6.9, 12.69, 10.71], [6.42, 8.11, 14.13], [0.39, 7.13, 5.05], [13.17, 0.73, 7.42], [7.99, 1.19, 11.82], [2.1, 10.05, 9.83], [6.68, 1.84, 3.22], [7.76, 1.1, 5.14], [2.08, 0.33, 6.06], [9.48, 2.14, 10.28], [9.98, 2.94, 2.42], [1.12, 13.74, 0.44], [6.97, 2.44, 6.93], [9.95, 8.81, 8.51], [3.14, 8.53, 2.98], [9.55, 4.47, 5.69], [1.48, 3.92, 3.53], [7.85, 12.52, 3.91], [5.05, 14.41, 0.67], [4.89, 5.37, 2.23], [10.81, 3.45, 7.5], [6.06, 10.52, 10.26], [9.74, 14.34, 7.51], [4.03, 10.15, 1.5], [9.85, 8.03, 6.27], [5.38, 4.6, 8.89], [8.33, 6.23, 6.53], [0.78, 2.94, 9.93], [1.11, 8.84, 8.01], [13.95, 8.92, 12.54], [0.39, 9.03, 0.16], [2.79, 12.1, 9.05], [4.03, 0.72, 8.92], [8.84, 1.69, 13.91], [3.49, 7.1, 10.79], [14.39, 0.61, 5.34], [13.82, 8.8, 3.78], [10.04, 5.82, 10.25], [4.86, 5.09, 13.09], [1.21, 5.3, 12.59], [5.11, 13.43, 12.08], [2.72, 12.29, 3.39], [2.71, 1.33, 12.47], [11.86, 6.97, 11.39], [4.1, 4.41, 6.92], [10.87, 6.26, 2.49], [1.18, 13.75, 9.89], [8.53, 5.93, 12.05], [10.96, 10.84, 11.2], [8.47, 9.34, 2.12], [6.34, 0.64, 8.35], [7.66, 11.58, 1.83], [12.99, 3.21, 10.52], [7.83, 9.24, 11.13], [11.09, 6.57, 0.18], [12.34, 10.7, 13.0], [3.84, 3.7, 3.51], [0.19, 6.83, 1.0], [0.69, 2.08, 2.27], [2.39, 12.54, 5.71], [4.98, 7.25, 3.63], [9.68, 4.83, 13.76]]}}, "density": {"method": "The volume that VASP's r²SCAN+rVV10 gave after the learned potential's quench.", "known_error": "It was about 4% under the measured density in 32 chalcogenide glasses and films.", "g_per_cm3": 4.14}, "thermal_conductivity": {"method": "Calculated by the harmonic theory of Allen and Feldman, in r²SCAN+rVV10 without spin, by our plane-wave PAW DFT code. That relaxed the cell's atoms again at its volume, to 0.003 eV/Å, and found its force constants by perturbation theory, at 300 eV and Γ. They were interpolated to 4×4×4 wavevectors, with the long-ranged forces of the Born charges. A mode's diffusivity sums its couplings to the others by the heat flux, and we gave that sum's delta function a Gaussian's standard deviation of 0.34 meV, which is four spacings of the lower half of the modes. The modes have Bose–Einstein statistics, and the structure is frozen at every temperature. Anharmonicity, the long free paths of sound waves, any electrons' heat and a film's interfaces are left out.", "known_error": "It usually reads low, and it failed its check on changes. For about 35 chalcogenide glasses and films at room temperature, it gave a median of about 0.75 of the measured value, and 0.6 to 1.15 for eight in ten. Most bulk selenides read about 0.7, as did Ge₂Sb₂Te₅, the best-measured film, while one laboratory's films and two Te-rich glasses mostly read high. It followed the changes among bulk Ge–Ga–Se glasses, but among like tellurides it did worse than assuming none. Other temperatures are unchecked, and many such glasses soften or crystallise below 600 K.", "at_300_k_w_per_m_k": 0.144, "along_x_y_and_z_at_300_k_w_per_m_k": [0.118, 0.154, 0.16], "by_temperature_w_per_m_k": {"100 K": 0.134, "150 K": 0.14, "200 K": 0.142, "250 K": 0.144, "300 K": 0.144, "400 K": 0.145, "500 K": 0.145, "600 K": 0.146}, "notes_on_the_results": {"cautions": ["It had an imaginary mode of 2.6 cm⁻¹ at Γ, and was pushed along that and relaxed again."]}}, "dielectric_response": {"method": "Perturbation theory in r²SCAN+rVV10 by our DFT code, on one shifted k-point, with the ions' part from the harmonic modes at Γ. One soft mode can dominate that part in a cell.", "known_error": "These weren't checked against measurements, and defect levels in a quenched cell's gap can inflate them. In 99 chalcogenide cells the electronic constant was a median 6% above that of a method in VASP, and the static one 9%.", "electronic_dielectric_constant": 7.45, "static_dielectric_constant": 8.78, "mean_born_charges_e": {"As": 1.64, "S": -0.22, "Se": -0.14}}, "run_times": ["r²SCAN+rVV10 relaxation, perturbation theory with a field and Allen–Feldman sums in our DFT code (100 atoms): 2,201 s on 16 vCPUs (AMD EPYC)."]}